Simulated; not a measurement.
{"subject": "a clean grain boundary", "material": "Mo (bcc)", "boundary": "Σ5 (210)[001] symmetric tilt boundary", "method": "Plane-wave PAW DFT in our DFT code, at 0 K, without vibrations or spin–orbit coupling. The cell is a periodic bicrystal of 146 atoms, with two equivalent boundaries about 13 Å apart. r²SCAN relaxed its atoms (to 0.01 eV/Å, from a shaken start in place of the program's test for saddles) and its third vector, with the other two held at r²SCAN's bulk lattice. The boundary's energy is the bicrystal's excess over the perfect crystal, on the same k-points in the plane. The work of separation is the energy to part one boundary into two faces in the same repeat, so it has no plastic work and no larger reconstruction. The faces are as the cut leaves them, and may keep part of the boundary. r²SCAN relaxed the faces on a coarser mesh, and their energy is on the bicrystal's. The values in PBEsol and RPBE are single points on r²SCAN's structures, scaled evenly to each method's own bulk volume. The bicrystal's mesh has 36 k-points, a Gaussian smearing of 0.15 eV is extrapolated to none, and the smooth cutoff's middle is 450 eV in r²SCAN, 450 eV in PBEsol and 450 eV in RPBE. The search for lower electronic states was on for these energies.", "search": "Potentials only proposed the structures. 8,089 trials, many with annealing, varied the grains' slide and the boundary's number of atoms, in repeats of up to 4 coincidence cells. Most ran on the learned potential NEP89, and the learned potential PET-MAD ranked the best. The first two searches, which were independent, ended on the same energy. r²SCAN relaxed 6 candidates, and this is the lowest that ended soundly, or the simplest within 0.003 J/m² plus 0.7% of it. The cut is the weakest that the potential found among 128 flat and wavy ones, with the two weakest compared in r²SCAN.", "lab_check": "This sort missed its lab check, of clean boundaries in metals. The median of three of our higher-energy boundaries stood for a polycrystal. The energies were measured hot, and ours are at 0 K. Works of separation are unchecked.", "our_tests": "These are of samples from all our crystals. Of 62 boundaries searched again, about three times as long and from other seeds, 4 fell by 3 to 5% in energy and no other by over 1%. In 30, grains 1.7 times as thick changed the energy by 1.3% on average (at most 6.5%), and the excess volume by 0.03 Å (10% of its mean). Relaxing 13 again, with no symmetry and the program's own tolerances and test for saddles, left 12 within 0.5%, while one grain of the other transformed. On six, VASP's r²SCAN was within 3% of our DFT code's in the work of separation, and in the energy within 4%, or 0.003 J/m² for a twin of 0.02.", "geometry": {"relation": "The upper grain is the lower one turned by 180° about the boundary's normal.", "disorientation_deg": 36.9, "lower_grain's_directions": {"x": "[001]", "y": "[1-20]"}, "r²SCAN_lattice_constants_A": [3.151, 3.151, 3.151], "in_series": ["symmetric tilt about [001], at 53.1° (the tilt angle, which is 0° on (100))", "symmetric tilt about [11-2], at 101.5° (the tilt angle, which is 0° on (1-10))", "the misorientation of the (310) twin, on other planes through [001], at 45.0° (the plane's inclination to (310))"]}, "boundary_energy_J_m2": {"r²SCAN": 2.16, "PBEsol": 2.093, "RPBE": 1.931}, "work_of_separation_J_m2": {"r²SCAN": 4.6, "PBEsol": 4.9, "RPBE": 3.96}, "agreement": "The methods agree on the sign of the boundary's energy, and span 11% of r²SCAN's value. The methods agree on the sign of the work of separation, and span 20% of r²SCAN's value.", "r²SCAN_form": {"about": "A bond joins atoms within 3.8 Å. An atom is disturbed if its nearest shells, of twelve or more atoms, lie, as a root mean square, over a tenth of the shortest bond from their places in either grain. A hole's radius is the distance from its middle to the nearest nucleus. Counts are for one boundary.", "excess_volume_A3_per_A2": 0.24, "repeat_in_coincidence_cells": 4, "repeat's_area_A2": 88.8, "the_boundary's_plane_is": "no mirror or glide plane", "disturbed_atoms_per_nm2": 34.9, "net_bonds_missing_per_nm2": 2.3, "bonds_cut_in_separation_per_nm2": 61.9, "shortest_distances_A": {"bicrystal": {"Mo–Mo": 2.51}, "bulk": {"Mo–Mo": 2.73}}, "roomiest_hole's_radius_A": {"bicrystal": 2.07, "bulk": 1.76}}, "r²SCAN_sites": {"about": "The 12 most disturbed of the boundary's unlike sites, and then the bulk's.", "columns": ["element", "height_over_the_boundary_A", "in_each_repeat", "bonds", "shortest_bond_A", "mean_bond_A", "voronoi_volume_A3", "bader_charge_e"], "rows": [["Mo", 0.0, 1, 16, 2.51, 3.12, 16.4, 0.0], ["Mo", 0.13, 2, 15, 2.51, 3.08, 16.4, -0.01], ["Mo", 0.29, 2, 12, 2.51, 2.87, 15.8, -0.07], ["Mo", 1.01, 2, 14, 2.57, 2.99, 16.0, -0.06], ["Mo", 1.03, 2, 13, 2.55, 2.91, 15.8, -0.07], ["Mo", 1.04, 2, 13, 2.57, 2.89, 15.8, -0.07], ["Mo", 1.05, 2, 13, 2.58, 2.89, 15.7, -0.09], ["Mo", 1.41, 2, 15, 2.7, 3.06, 18.1, 0.08], ["Mo", 1.43, 2, 15, 2.7, 3.05, 17.8, 0.08], ["Mo", 2.27, 2, 14, 2.59, 2.97, 16.3, -0.01], ["Mo", 1.48, 2, 15, 2.7, 3.05, 17.6, 0.1], ["Mo", 1.51, 2, 15, 2.69, 3.05, 17.5, 0.11], ["Mo", "bulk", null, 14, 2.73, 2.91, 15.6, 0.0]]}, "r²SCAN_other_forms": [{"repeat_in_coincidence_cells": 1, "boundary_energy_J_m2": 2.221, "excess_volume_A3_per_A2": 0.27}], "r²SCAN_structure": {"about": "The relaxed bicrystal, in Cartesian Å. One boundary lies at z = 13.10, and the other at about 0.", "cell": [[12.603, 0.0, 0.0], [0.0, 7.045, 0.0], [0.0, 0.0, 26.192]], "atoms": ["Mo 9.45 1.68 0.00", "Mo 4.40 1.76 0.13", "Mo 6.96 1.77 0.29", "Mo 11.81 4.15 1.01", "Mo 2.40 4.18 1.03", "Mo 8.64 4.18 1.04", "Mo 5.54 4.23 1.05", "Mo 0.78 6.44 1.41", "Mo 10.29 6.40 1.43", "Mo 3.93 6.38 1.48", "Mo 7.13 6.35 1.51", "Mo 11.82 1.42 2.27", "Mo 2.43 1.40 2.37", "Mo 8.66 1.39 2.45", "Mo 5.54 1.38 2.48", "Mo 0.81 3.52 3.03", "Mo 10.24 3.53 3.04", "Mo 3.98 3.53 3.07", "Mo 7.10 3.53 3.09", "Mo 11.84 5.66 3.66", "Mo 2.38 5.66 3.70", "Mo 8.69 5.65 3.72", "Mo 5.53 5.65 3.74", "Mo 0.81 0.69 4.40", "Mo 10.27 0.69 4.42", "Mo 3.95 0.70 4.45", "Mo 7.11 0.70 4.47", "Mo 11.84 2.83 5.11", "Mo 2.38 2.83 5.14", "Mo 8.69 2.83 5.17", "Mo 5.53 2.84 5.20", "Mo 0.81 4.93 5.81", "Mo 10.26 4.93 5.82", "Mo 3.96 4.94 5.85", "Mo 7.11 4.94 5.86", "Mo 11.84 7.04 6.51", "Mo 2.39 0.00 6.53", "Mo 8.69 7.04 6.56", "Mo 5.53 0.00 6.59", "Mo 0.81 2.10 7.23", "Mo 10.26 2.10 7.25", "Mo 3.96 2.11 7.27", "Mo 7.11 2.11 7.29", "Mo 11.84 4.21 7.90", "Mo 2.38 4.21 7.92", "Mo 8.69 4.22 7.96", "Mo 5.53 4.22 7.99", "Mo 0.81 6.35 8.63", "Mo 10.25 6.35 8.65", "Mo 3.97 6.36 8.67", "Mo 7.11 6.35 8.69", "Mo 11.83 1.39 9.35", "Mo 2.38 1.39 9.37", "Mo 8.69 1.38 9.40", "Mo 5.54 1.38 9.43", "Mo 0.79 3.52 10.01", "Mo 10.28 3.51 10.03", "Mo 3.94 3.52 10.05", "Mo 7.12 3.52 10.07", "Mo 11.84 5.66 10.61", "Mo 2.36 5.65 10.64", "Mo 8.74 5.64 10.73", "Mo 5.52 5.63 10.82", "Mo 0.82 0.70 11.59", "Mo 10.23 0.67 11.62", "Mo 3.99 0.64 11.66", "Mo 7.08 0.61 11.69", "Mo 11.84 2.82 12.05", "Mo 2.34 2.86 12.06", "Mo 8.71 2.86 12.06", "Mo 5.51 2.90 12.08", "Mo 0.66 5.28 12.81", "Mo 10.70 5.28 12.97", "Mo 3.15 5.37 13.10", "Mo 8.20 5.28 13.23", "Mo 5.64 5.28 13.39", "Mo 0.79 2.90 14.11", "Mo 10.20 2.86 14.13", "Mo 3.96 2.86 14.14", "Mo 7.07 2.82 14.14", "Mo 11.82 0.61 14.50", "Mo 2.31 0.64 14.53", "Mo 8.68 0.67 14.57", "Mo 5.48 0.70 14.60", "Mo 0.78 5.63 15.37", "Mo 10.17 5.64 15.46", "Mo 3.94 5.65 15.55", "Mo 7.07 5.66 15.58", "Mo 11.79 3.52 16.12", "Mo 2.36 3.52 16.14", "Mo 8.63 3.51 16.17", "Mo 5.51 3.52 16.19", "Mo 0.76 1.38 16.76", "Mo 10.22 1.38 16.79", "Mo 3.92 1.39 16.82", "Mo 7.07 1.39 16.84", "Mo 11.80 6.35 17.50", "Mo 2.33 6.36 17.52", "Mo 8.65 6.35 17.54", "Mo 5.49 6.35 17.56", "Mo 0.77 4.22 18.20", "Mo 10.22 4.22 18.23", "Mo 3.92 4.21 18.27", "Mo 7.07 4.21 18.29", "Mo 11.80 2.11 18.91", "Mo 2.34 2.11 18.92", "Mo 8.64 2.10 18.94", "Mo 5.49 2.10 18.96", "Mo 0.77 0.00 19.60", "Mo 10.22 7.04 19.63", "Mo 3.92 0.00 19.66", "Mo 7.07 7.04 19.68", "Mo 11.80 4.94 20.33", "Mo 2.34 4.94 20.35", "Mo 8.64 4.93 20.37", "Mo 5.49 4.93 20.38", "Mo 0.77 2.84 20.99", "Mo 10.22 2.83 21.02", "Mo 3.92 2.83 21.05", "Mo 7.07 2.83 21.08", "Mo 11.80 0.70 21.72", "Mo 2.35 0.70 21.74", "Mo 8.64 0.69 21.77", "Mo 5.50 0.69 21.79", "Mo 0.77 5.65 22.45", "Mo 10.22 5.65 22.47", "Mo 3.92 5.66 22.49", "Mo 7.07 5.66 22.53", "Mo 11.81 3.53 23.10", "Mo 2.32 3.53 23.12", "Mo 8.66 3.53 23.15", "Mo 5.49 3.52 23.17", "Mo 0.77 1.38 23.71", "Mo 10.24 1.39 23.74", "Mo 3.87 1.40 23.82", "Mo 7.08 1.42 23.92", "Mo 11.78 6.35 24.68", "Mo 2.37 6.38 24.72", "Mo 8.61 6.40 24.76", "Mo 5.52 6.44 24.79", "Mo 0.77 4.23 25.15", "Mo 10.26 4.18 25.15", "Mo 3.90 4.18 25.16", "Mo 7.09 4.15 25.18", "Mo 11.94 1.77 25.90", "Mo 1.90 1.76 26.06"]}, "run_times": ["search for the boundary's low forms, on the learned potential NEP89 (in LAMMPS) and the learned potential PET-MAD, 2 runs: 1,208 to 1,340 s each on 16 vCPUs (AMD EPYC).", "r²SCAN relaxation of the bulk, in our DFT code (1 atoms): 12 s on 16 vCPUs (AMD EPYC).", "r²SCAN relaxation of one form of the boundary, with single points of it and of the perfect crystal, in our DFT code (146 atoms): 256 s on 32 vCPUs (AMD EPYC).", "r²SCAN relaxation of one form of the boundary, with single points of it and of the perfect crystal, in our DFT code, 5 runs (36 to 38 atoms): 113 to 157 s each on 16 vCPUs (AMD EPYC).", "search for the boundary's lowest vacancy and self-interstitial, on the search's potentials (146 atoms): 61 s on 16 vCPUs (Intel Xeon).", "r²SCAN relaxation of the boundary's supercell, in our DFT code, 3 runs (144 to 146 atoms): 59 to 150 s each on 16 vCPUs (AMD EPYC).", "search for the weakest cut, on the learned potential PET-MAD (146 atoms): 149 s on 16 vCPUs (AMD EPYC).", "r²SCAN relaxation and single point of the cleaved cell, in our DFT code, 2 runs (146 atoms): 936 to 1,088 s each on 32 vCPUs (AMD EPYC).", "r²SCAN single points of the bicrystal and the perfect crystal, in our DFT code (146 atoms): 716 s on 32 vCPUs (AMD EPYC).", "PBEsol relaxation of the bulk, in our DFT code (1 atoms): 13 s on 16 vCPUs (AMD EPYC).", "PBEsol single points of the bicrystal and the perfect crystal, in our DFT code (146 atoms): 325 s on 32 vCPUs (AMD EPYC).", "PBEsol single point of the cleaved cell, in our DFT code (146 atoms): 507 s on 32 vCPUs (AMD EPYC).", "RPBE relaxation of the bulk, in our DFT code (1 atoms): 13 s on 16 vCPUs (AMD EPYC).", "RPBE single points of the bicrystal and the perfect crystal, in our DFT code (146 atoms): 236 s on 32 vCPUs (AMD EPYC).", "RPBE single point of the cleaved cell, in our DFT code (146 atoms): 432 s on 32 vCPUs (AMD EPYC).", "r²SCAN single points of the bicrystal and the perfect crystal, in our DFT code (19 atoms): 441 s on 16 vCPUs (AMD EPYC)."]}